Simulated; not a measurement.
{"formula": "Y3Mg3IrCuAl", "space_group": "P-6", "property": "optical response and colour of a metal", "method": {"name": "r²SCAN", "program": "dft", "known_error": "In our tests on 21 metals, its reflectance near 633 nm missed the measured one by 4 percentage points in the median, but by 19 to 28 in copper, TiN and AuAl₂, and in an earlier test by 38 in VN."}, "notes": ["The spectrum is that of independent particles, without local fields or spin–orbit coupling. The free electrons' damping isn't calculated, but taken as 0.1 eV. The transitions between bands are smeared by 0.1 eV, and their lifetimes, which would smooth peaks and dips, are left out.", "A reflectance is a flat surface's at normal incidence, and the colour is that of its mirror reflection in daylight. They and ε are means over polarisations. The film is free-standing and has that mean ε, and the sunlight is AM1.5G. The sphere is far smaller than the wavelength, and a value for a range is a mean over photon energy.", "The lowest plasmon is taken as the first energy at which ε₁ rises through zero with an ε₂ under 2, or under 5 if that zero is sharp. The strongest peak of energy loss can lie far higher. Over 8 eV ε₁ often grazes zero, so the plasmon can be many eV wide, and another zero could have counted. Its energy hasn't been tested against measurement."], "values": {"unscreened_plasma_energy_of_free_electrons_eV": 3.26, "least_unscreened_plasma_energy_over_polarisations_eV": 2.56, "polarisation_of_plasmon_and_onset": "along c", "lowest_plasmon_eV": 13.1, "interband_onset_eV": null, "reflectance_percent": {"450 nm": 55, "550 nm": 60, "633 nm": 62, "650 nm": 61}, "permittivity_at_633_nm": {"ε1": -7.6, "ε2": 20}, "interband_ε2": {"0.5 eV": 88, "0.75 eV": 62, "1 eV": 28, "1.25 eV": 26, "1.5 eV": 25, "2 eV": 19, "3 eV": 9.8, "5 eV": 6.2}, "plasmonic_quality_−ε1/ε2_at_633_nm": 0.37, "colour_CIELAB": {"L*": 82, "a*": 0, "b*": 4, "C*": 4}, "sunlight_absorbed_by_an_opaque_piece_percent": 37, "daylight_through_a_10_nm_film_percent": 27, "width_of_hyperbolic_range_eV": 0.0, "absorption_of_a_small_sphere_in_water_um2_per_um3": {"400 to 700 nm": 20, "700 to 1350 nm": 5.5}, "mean_interband_ε2_from_800_to_2500_nm": 41}, "structure": {"cell": {"a": 7.741, "c": 3.821}, "sites": [["Y", "3j", 0.3035, 0.064, 0], ["Mg", "3k", 0.0862, 0.6604, 0.5], ["Ir", "1b", 0, 0, 0.5], ["Cu", "1c", "1/3", "2/3", 0], ["Al", "1f", "2/3", "1/3", 0.5]], "relaxed_in": "r²SCAN", "starting_structure": "a calculated one from the Open Quantum Materials Database"}, "ground_state": {"method": "r²SCAN", "program": "dft", "energy_above_hull_meV_per_atom": 15, "magnetic_order": "none"}, "notes_on_the_results": {"notes": ["The free electrons' plasma energy is 3.26 eV (2.6 across c and 4.3 along c). The plasmon is given for light polarised along c, where the crystal conducts best. With the transitions between bands, the lowest plasmon lies at 13.10 eV, where that polarisation's ε₁ rises through zero and ε₂, with the free electrons' part, is 0.52.", "For light polarised along c, the ε₂ of the transitions between bands is already over 1 at 0.3 eV, the lowest energy that is looked at, so no onset is given. A clear window, in which it stays under 1 just above the plasmon, is looked for only where the plasmon lies under 5 eV.", "At 633 nm, depending on the polarisation, it reflects 63% across c and 61% along c, a contrast of 2 points.", "The absorption of a small sphere of it in water has no strong, clear peak between 0.5 and 5 eV, but rises to 75 μm² per μm³ by 5 eV. The sphere's plasmon needs ε₁ near −3.5 and a small ε₂.", "From 0.31 eV to 0.60 eV, ε₁ is negative for one polarisation and positive for another. But to count as hyperbolic it has to be larger in size than ε₂ in both, and no such range is 0.05 eV wide. Within that stretch it comes nearest at 0.42 eV, where ε is 3.3 + 106i across c and −140 + 134i along c."]}, "run_times": {"this_property": ["r²SCAN single point with independent-particle optics (9 atoms, 396 k-points, 130 bands, k·p interpolation between the k-points): 96 s on 4 vCPUs (AMD EPYC)."]}}